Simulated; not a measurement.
{"formula": "KBa2Ga2F11", "space_group": "I4/mmm", "property": "orbital make-up of the electronic states", "method": {"name": "r²SCAN, with Löwdin's projections of the states", "program": "our DFT code", "known_error": "In our tests on 61 crystals, our DFT code and VASP agreed within 0.05 eV on a centre and 1 point on a share nine times in ten, but another choice of orbitals often changes a share by 10 to 60% of itself, and typically moves a centre by 0.1 eV, or by 0.3 for an early metal's d and 0.7 for a metal's p."}, "notes": ["Our DFT code projects the states on free atoms' orbitals, made orthogonal by Löwdin's method, and our own script averages over energy, so counts and shares are approximate.", "A shell's centre is the mean energy of the middle 80% of its filled states, over all its element's atoms, and its marks are the means around their 10% and 90% points. Its count includes its share of the bonds, so a formally empty shell has one too.", "What a shell has below the lowest energy that is counted, as in the 2s bands of N, O and F, is left out, so its count can be short.", "Energies are from the valence-band top, and states are counted down to −12 eV, or −17 for K 3p, Ba 5p and Ga 4s. A shell may have gaps between its marks, so its centre is a mean and needn't be a level. Weight in a distant band can pull a mark far out, and the centre too.", "The shares of the highest filled and the lowest empty state are means over any states that are degenerate with them. Those within 0.3 eV can differ, since a flatter band nearby can outweigh that state.", "The empty d shell of Ba is projected on for the shares, and not for the counts.", "The d shell of Ba is wide enough to take in part of the neighbours' states, so its weight in the filled states can be too high.", "These states are calculated without spin–orbit coupling, which would split Ba 5p.", "The remaining notes are on the crystal's structure and ground state.", "The gap of a halide in r²SCAN is typically 25 to 35% too narrow, by our tests."], "caution": "Some of these results are doubtful; see the notes after them.", "structure": {"cell": {"a": 5.84, "c": 15.295}, "sites": [["K", "2a", 0, 0, 0], ["Ba", "4d", 0, 0.5, 0.25], ["Ga", "4e", 0, 0, 0.3785], ["F", "2b", 0, 0, 0.5], ["F", "4e", 0, 0, 0.2525], ["F", "16m", 0.228, 0.228, 0.3708]], "relaxed_in": "r²SCAN", "starting_structure": "a calculated one, made by putting other elements into a structure from the Materials Project or the Crystallography Open Database and relaxing it with the learned potential PET-OMat"}, "values": {"filled_shells": {"K 3p": {"electrons_per_atom": 6.0, "centre_eV": -9.27, "lower_mark_eV": -9.3, "upper_mark_eV": -9.2}, "Ba 5p": {"electrons_per_atom": 5.9, "centre_eV": -8.17, "lower_mark_eV": -8.4, "upper_mark_eV": -7.0}, "Ga 4s": {"electrons_per_atom": 0.4, "centre_eV": -4.55, "lower_mark_eV": -5.2, "upper_mark_eV": -3.6}, "Ga 4p": {"electrons_per_atom": 0.5, "centre_eV": -2.57, "lower_mark_eV": -5.3, "upper_mark_eV": -1.4}, "F 2p": {"electrons_per_atom": 5.7, "centre_eV": -1.02, "lower_mark_eV": -3.1, "upper_mark_eV": -0.2}}, "shares_within_0.3_eV_of_the_valence_band_top_percent": {"F 2p": 98, "the rest": 2}, "shares_within_0.3_eV_of_the_conduction_band_bottom_percent": {"Ga 4s": 21, "F 2p": 8, "Ga 4p": 3, "Ba 5d": 1, "the rest": 67}, "shares_of_the_highest_filled_state_percent": {"F 2p": 100}, "shares_of_the_lowest_empty_state_percent": {"Ga 4s": 20, "F 2p": 6, "Ga 4p": 2, "the rest": 71}}, "ground_state": {"method": "r²SCAN", "program": "our DFT code", "energy_above_hull_meV_per_atom": 11, "magnetic_order": "none"}, "notes_on_the_results": {"notes": ["The highest energy at which K 3p holds most of the states is −9.21 eV, and the next band begins 0.70 eV above that. The highest energy at which Ba 5p holds most of the states is −7.96 eV, and the next band begins 2.65 eV above that.", "The rest of the states lies in shells that aren't named, such as most elements' outer s, or in no orbital, as between the atoms. At the conduction-band bottom it is so large that the named shells are a poor description. Most metals' empty p shells aren't projected on, so their neighbours' counts and shares take in part of that weight."]}, "run_times": {"this_property": ["Our DFT code, r²SCAN single point with density of states, 2 runs (16 atoms, 5×5×5 k-mesh, 10×10×10 k-mesh for the density of states): 13 to 21 s each on 16 vCPUs (Intel Xeon).", "Of these, the runs added for the analysis of the shells (methods run: r²SCAN) used 5.6 vCPU-minutes.", "Of these, the runs added for the analysis of the band edges (methods run: r²SCAN) used 3.5 vCPU-minutes.", "A calculation may also rest on runs that weren't added for it."]}}